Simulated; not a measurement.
{"title": "Condensation, on hydroxylated MgO(111), with 13.1 bridging OH per nm²: first MgCp₂ binds at O–H and loses Cp as CpH; then H₂O replaces the grafted group's Cp with OH, releasing CpH; and in this step the grafted group loses OH as H₂O to another O–H", "sort": "condensation", "process": "Steps of this sort occur in a film's cross-linking during atomic layer deposition. These molecules and this surface are one of many combinations that were calculated for comparison, and need not be a working process.", "equation": "O–H* + O–Mg(OH)* → (O)₂Mg* + H₂O", "notation": "A star marks what is bound to the surface. The atoms before a grafted atom count the surface's hydrogens that its ligands have taken, and it may be bonded to more. Cp is cyclopentadienyl.", "surface": "hydroxylated MgO(111), with 13.1 bridging OH per nm², carrying the product of O–H* + MgCp₂ → O–Mg(C₅H₅)* + CpH, and then of O–Mg(C₅H₅)* + H₂O → O–Mg(OH)* + CpH. Its Mg atom is bonded to one O and two OH of the face's own", "molecules": ["MgCp₂, bis(cyclopentadienyl)magnesium", "H₂O, water"], "series": [{"series": "on several surfaces: first MgCp₂ binds at X–H and loses Cp as CpH; then H₂O replaces the grafted group's Cp with OH, releasing CpH; and in this step the grafted group loses OH as H₂O to another X–H", "what_changes": "the surface", "here": "hydroxylated MgO(111), with 13.1 bridging OH per nm²"}], "method": {"slab": "The slab was cut from the bulk crystal, with 3 layers of Mg, of which the lowest is held. Both its outer planes are of OH. The cell has r²SCAN+rVV10's own lattice constants. For this record DFT relaxed all but the 36 held atoms of the slab's 110 (Mg₃₇H₂₄O₄₉), in a periodic cell of 10.28 by 10.28 Å at 120° (0.91 nm²) that is 25 Å high. Any DFT that went into making the slab beforehand, as for its lattice constants, was done in our DFT code, another plane-wave PAW code.", "dft": "Plane-wave PAW DFT in VASP 6.6.1, with a cutoff of 500 eV, the Γ point alone, Gaussian smearing of 0.01 eV and a dipole correction. Each gas is one molecule in a box, at the same cutoff. The PAW datasets are VASP's H_GW, Mg and O_GW_new, whose projectors are applied in real space on slabs. Structures were converged on r²SCAN+rVV10's own forces, to 0.03 eV/Å unless a doubt says otherwise, by our optimiser, in which a learned potential only chooses the next point. Each energy is then a single point from a fresh start, with its total moment held at a whole number. Where a closed shell on a slab had orbitals that polarise easily, or a narrow gap, a start with opposed moments was tried too, and a triplet if that won, if the gap was narrow or, in r²SCAN+rVV10, if one atom had filled and empty levels close together. A molecule with a small gap was tried at other total moments. Other methods began from r²SCAN+rVV10's moments, and on a slab kept an open shell's total. The lowest state is given, and that search can miss a lower one. The values in HSE06-D3(BJ), rev-vdW-DF2 and RPBE are such single points on r²SCAN+rVV10's structures, and not those methods' own minima or saddles. RPBE has no dispersion term, so can put a state that dispersion binds, as it does a large adsorbed molecule, far too high. Short launches in RPBE start each run, seed its spins, and print the charges of r²SCAN+rVV10's orbitals, which they then hold still. Their energies and forces, of which VASP can warn, aren't used.", "search": "Paths were searched with the potential PET-MAD (PET-MAD-S 1.6, learned from r²SCAN without spin), with D3(BJ) added. From 9 choices of reacting atoms it relaxed 247 poses with the bonds half made, tried to climb from 13 of them to saddles, and drove the bonds from 20 other starts, and found 22 paths, repeats included. The choices were of these sorts: at an OH bonded to four Mg, with that group's own hydrogen; at an OH bonded to three Mg, with that group's own hydrogen; at an OH bonded to four Mg, with the proton of a neighbour, an OH bonded to three Mg; at an OH bonded to three Mg, with the proton of a neighbour, an OH bonded to three Mg; at an OH bonded to four Mg, with the proton of a neighbour, an OH bonded to four Mg. A second learned potential made 127 further searches for saddles. 6 of the lowest paths were then tried in DFT. The record gives one that runs downhill from the gas if there is one, and otherwise the lowest, preferring those without side reactions. Each saddle has a negative curvature in DFT, and was followed down on both sides. A lower path, or another reaction altogether, may exist.", "zero_point_terms": "They are harmonic, from the vibrations of 11 atoms at and around the reacting bonds, with all the others held. Each is for r²SCAN+rVV10's own states, and needn't suit a method whose value is between others. DFT's are from central differences of 0.03 Å, which soften the turning of an X–H, so that a free H₂'s or HF's reads up to about 200i cm⁻¹. "}, "known_errors": ["This sort of step hasn't been checked against measurements. Where 17 of our saddles' energies from the gas were set against experiments, mostly for small molecules on silicon and metals, r²SCAN+rVV10 was off by 0.38 eV on average (70% of their mean size), and too low in 16. On the same structures the error was 0.30 eV (55%) in rev-vdW-DF2, 0.28 eV (51%) in RPBE. These checks, and any counts of repeated searches, are from calculations in our DFT code, another code. On our DFT code's structures for 81 cases, VASP's barriers and energies differed from that code's by a mean 0.016 eV in r²SCAN+rVV10 (1.4% of their mean size), by 0.009 eV or less in HSE06-D3(BJ) and RPBE (under 1%), and by 0.031 eV in rev-vdW-DF2 (3%). In the 38 quickest of 64 cases that were repeated whole, r²SCAN+rVV10's values differed by a median 0.013 eV (1%). But three of those searches ended with another path or site, and had values up to fourfold, or 1.5 eV, apart.", "In 97 random steps of this kind, searched with one potential, a second search with twice the tries found a path more than 0.1 eV lower, or one with no barrier, in 16, where barriers averaged 0.9 eV. Three slower ones hadn't ended, and neither search can find a mechanism that wasn't among its routes.", "In our DFT code, a finer k-mesh moved barriers and reaction energies by under 0.01 eV on average (under 1%), and by 0.17 eV at most.", "Energies are electronic ones, extrapolated to no smearing, with no zero-point, thermal or entropy terms and no spin–orbit coupling. They hold for this slab and coverage, and the slab's size wasn't varied for this case."], "doubts": ["Some of these results are doubtful; see the notes after them."], "reacting_bonds": {"site_and_mechanism": "at an OH bonded to four Mg, with the proton of a neighbour, an OH bonded to four Mg", "bonds_to_form": ["H100–O109"], "bonds_to_break": ["O88–H100"], "bonds_free_to_break_or_stay": ["Mg108–O109"]}, "outcome": "One saddle was found on the path. The path's largest rise is from the surface before the step to the products apart.", "values": [{"quantity": "barrier", "definition": "The energy of the saddle less that of the surface before the step.", "eV": null, "withheld_because": ["The path's saddle only joins two like structures, in which like atoms have changed places, so it isn't this step's."]}, {"quantity": "reverse barrier, with further reactions", "definition": "The energy of the saddle less that of the path's end. It isn't that of the equation as written, since other bonds have changed too (in the path's end, O91–H110 formed, and O109–H110 parted).", "eV": null, "withheld_because": ["The path's saddle only joins two like structures, in which like atoms have changed places, so it isn't this step's."]}, {"quantity": "largest rise", "definition": "Each method's own largest rise from one state to a later one, between the reactants and the products, among the states that it calculated. In r²SCAN+rVV10 it's from the surface before the step to the products apart.", "eV": {"r²SCAN+rVV10": 2.38, "HSE06-D3(BJ)": 2.38, "rev-vdW-DF2": 2.2, "RPBE": 1.97}, "agreement": "The slab's 3 methods with dispersion span 0.18 eV, or 8% of r²SCAN+rVV10's value.", "zero_point_term_to_add_eV": {"r²SCAN+rVV10": -0.04}}, {"quantity": "reaction energy", "definition": "The energy of the products apart less that of the surface before the step. It's negative where the step releases energy. The surface after was relaxed from this path's end, and may not be in its lowest form.", "eV": {"r²SCAN+rVV10": 2.38, "HSE06-D3(BJ)": 2.38, "rev-vdW-DF2": 2.19, "RPBE": 1.96}, "agreement": "The slab's 3 methods with dispersion agree on the sign, and span 0.19 eV, or 8% of r²SCAN+rVV10's value. RPBE, without dispersion, has the same sign as r²SCAN+rVV10.", "zero_point_term_to_add_eV": {"r²SCAN+rVV10": -0.04}}, {"quantity": "reaction energy before anything leaves, with further reactions", "definition": "The energy of the path's end less that of the surface before the step. It isn't that of the equation as written, since other bonds have changed too (in the path's end, O91–H110 formed, and O109–H110 parted).", "eV": null, "withheld_because": ["The path's saddle only joins two like structures, in which like atoms have changed places, so it isn't this step's."]}, {"quantity": "desorption energy of what leaves, with further reactions", "definition": "The energy of the products apart less that of the path's end. It includes the surface's relaxation afterwards, and no barrier to it was searched for. It isn't that of the equation as written, since other bonds have changed too (in the path's end, O91–H110 formed, and O109–H110 parted).", "eV": null, "withheld_because": ["The path's saddle only joins two like structures, in which like atoms have changed places, so it isn't this step's."]}], "notes": ["A separate search over sites and conformers found no product of this equation alone that lies more than 0.05 eV below this path's.", "The first search's path had its top at +1.23 eV from the surface before the step in r²SCAN+rVV10, and a saddle at which none of the step's bonds was clearly changing. So the search was repeated from another seed. That gave a path whose saddles and end reach +1.23 eV, and whose last energy, with any further reactions, is +2.38 eV. It was less sound or not clearly better, so this record gives the first. The first's last energy is +2.38 eV.", "No rate is given, since the barrier or the vibrations that were calculated don't support one.", "HSE06-D3(BJ)'s exact exchange is on VASP's coarser grid (PRECFOCK = Fast). "], "states": {"about": "All of these are r²SCAN+rVV10's, unless a key names another method. An atom's number is its place in the cell, and a bonded neighbour is any atom within about 1.3 times the sum of the covalent radii, which at a saddle can be a mere contact. Energies count from the surface before the step, with any arriving gas far away. An imaginary wavenumber is from DFT's curvature along a direction that the optimiser's model gave, so its size is roughly a lower limit. Stiff vibrations are the harmonic ones above 1300 cm⁻¹, of the atoms around the reacting bonds alone. A slab's gap and edges are those of the whole thin slab at its k-points, surface states and underside included, so they aren't the material's own. Where a molecule has no bound empty level, its LUMO is a state of its box. The dipole is the whole cell's, and is positive where its positive end is on top. Bader's charges are from VASP's smooth valence density, in basins that critic2 found, and in tests lay up to 0.23 e from those of our DFT code (about 6% of Si's, and 10% of H's). ", "in_order": [{"state": "the surface before the step", "is": "a minimum", "energy_eV": 0.0, "lengths_Å": {"H100–O109": 2.67, "O88–H100": 0.96, "Mg108–O109": 1.85}, "stiff_vibrations_per_cm": [3758, 3762, 3943], "bonded_neighbours_Å": {"O88": "H100 0.96, Mg108 2.05, Mg76 2.08, Mg77 2.13, Mg73 2.14", "H100": "O88 0.96", "Mg108": "O109 1.85, O91 1.88, O90 2.05, O88 2.05", "O109": "H110 0.95, Mg108 1.85"}, "bader_charges_e": {"O88": -1.49, "H100": 0.63, "Mg108": 1.66, "O109": -1.47}, "gap_eV": {"r²SCAN+rVV10": 3.24, "HSE06-D3(BJ)": 3.86}, "band_edges_from_the_vacuum_eV": {"r²SCAN+rVV10": {"highest_filled": -5.06, "lowest_empty": -1.82}, "HSE06-D3(BJ)": {"highest_filled": -5.79, "lowest_empty": -1.92}}, "dipole_e_Å": -0.63}, {"state": "the path's start", "is": "a minimum", "energy_eV": 0.0, "lengths_Å": {"H100–O109": 2.39, "O88–H100": 0.97, "Mg108–O109": 1.85}}, {"state": "the saddle", "is": "a saddle", "energy_eV": 1.23, "lengths_Å": {"H100–O109": 0.99, "O88–H100": 2.13, "Mg108–O109": 2.07}, "angles_deg": {"O88–H100–O109": 125, "Mg108–O109–H100": 81}, "stiff_vibrations_per_cm": [1648, 3408, 3432, 3643], "bonded_neighbours_Å": {"O88": "Mg108 1.89, Mg73 1.99, Mg76 2.01, Mg77 2.04", "H100": "O109 0.99, Mg108 2.15", "Mg108": "O91 1.89, O88 1.89, O90 1.96, O109 2.07, H100 2.15, H110 2.15", "O109": "H110 0.99, H100 0.99, Mg108 2.07"}, "bader_charges_e": {"O88": -1.61, "H100": 0.64, "Mg108": 1.65, "O109": -1.34}, "gap_eV": {"r²SCAN+rVV10": 3.13, "HSE06-D3(BJ)": 3.74}, "dipole_e_Å": -0.31}, {"state": "the path's end", "is": "a minimum", "energy_eV": 0.0, "lengths_Å": {"H100–O109": 0.95, "O88–H100": 4.33, "Mg108–O109": 1.85}, "stiff_vibrations_per_cm": [3744, 3758, 3938], "bonded_neighbours_Å": {"O88": "Mg108 1.88, Mg76 1.99, Mg73 2.00, Mg77 2.00", "H100": "O109 0.95", "Mg108": "O109 1.85, O88 1.88, O90 2.04, O91 2.06", "O109": "H100 0.95, Mg108 1.85"}, "bader_charges_e": {"O88": -1.63, "H100": 0.6, "Mg108": 1.66, "O109": -1.46}, "gap_eV": {"r²SCAN+rVV10": 3.23, "HSE06-D3(BJ)": 3.78}, "dipole_e_Å": -0.64, "other_bonds_since_the_reactants": "O91–H110 formed, and O109–H110 parted"}, {"state": "the surface after the step", "is": "a minimum", "stiff_vibrations_per_cm": [3631], "bonded_neighbours_Å": {"O88": "Mg108 1.85, Mg73 2.01, Mg76 2.01, Mg77 2.07", "Mg108": "O88 1.85, O91 1.85, O90 1.95"}, "bader_charges_e": {"O88": -1.62, "Mg108": 1.62}, "gap_eV": {"r²SCAN+rVV10": 2.8, "HSE06-D3(BJ)": 3.47}, "band_edges_from_the_vacuum_eV": {"r²SCAN+rVV10": {"highest_filled": -3.78, "lowest_empty": -0.99}, "HSE06-D3(BJ)": {"highest_filled": -4.5, "lowest_empty": -1.03}}, "dipole_e_Å": -0.02}, {"state": "the leaving gas", "is": "a molecule of H₂O", "lengths_Å": {"H100–O109": 0.96}, "stiff_vibrations_per_cm": [1634, 3780, 3883], "bonded_neighbours_Å": {"H100": "O109 0.96", "O109": "H110 0.96, H100 0.96"}, "bader_charges_e": {"H100": 0.62, "O109": -1.23}, "homo_lumo_gap_eV": {"r²SCAN+rVV10": 7.2, "HSE06-D3(BJ)": 7.95}}]}, "structures": {"about": "Positions in Å of the reacting groups and the atoms that hold them, with the vacuum along +z. The slab is periodic in its plane, so two bonded atoms may be printed a cell apart. The minima and saddles are r²SCAN+rVV10's.", "the path's start": "Mg73 -0.85 4.46 12.84; Mg76 1.68 2.94 12.81; Mg77 1.73 5.97 12.85; O88 0.90 4.43 14.02; O90 3.35 2.99 14.08; O91 3.39 5.84 13.97; H100 0.41 4.22 14.83; Mg108 2.63 4.58 15.14; O109 1.85 4.05 16.73; H110 2.00 4.08 17.67", "the saddle": "Mg73 -0.78 4.45 12.95; Mg76 1.64 2.98 12.82; Mg77 1.71 5.93 12.87; O88 0.91 4.43 14.00; O90 3.36 2.90 14.21; O91 3.42 5.82 14.00; H100 0.94 5.79 15.65; Mg108 2.52 4.49 14.99; O109 1.72 5.93 16.24; H110 2.27 6.52 15.67", "the path's end": "Mg73 -0.77 4.44 12.96; Mg76 1.66 2.96 12.85; Mg77 1.66 5.93 12.85; O88 0.94 4.44 13.97; O90 3.43 3.03 14.08; O91 3.41 5.88 14.02; H100 3.20 4.73 17.66; Mg108 2.42 4.46 15.14; O109 3.30 4.83 16.72; H110 3.86 6.20 14.81"}, "notes_on_the_results": {"doubts": ["By the path's end, O91–H110 formed, and O109–H110 parted too. The equation doesn't show that, and the energies include it.", "At the saddle none of the step's own bonds is clearly forming or breaking: each is either well beyond a bond's length or little changed by the unstable mode, in which H110 moves most. So it's either a very loose saddle or that of another motion on the way, such as a group's turning. Values that rest on it are this path's, and a better path may lie lower."]}, "run_times": ["search for the lowest product with the learned potential PET-MAD and D3(BJ), 3 runs (110 to 129 atoms): 148 to 476 s each on 16 vCPUs (AMD EPYC, Intel Xeon).", "first guesses at the step's saddles with the learned potential PET-MAD and D3(BJ), 4 runs (110 to 129 atoms): 248 to 670 s each on 16 vCPUs (AMD EPYC, Intel Xeon).", "relaxations with a learned potential, and not DFT, 3 runs (107 to 118 atoms): 8 to 43 s each on one shared H100.", "checks of the proposed structures with the learned potential PET-MAD and D3(BJ), 5 runs (110 to 129 atoms): 37 to 171 s each on 8 vCPUs (AMD EPYC).", "r²SCAN+rVV10 relaxation in VASP, with the learned potential PET-MAD choosing the steps (108 atoms): 342 s on 16 vCPUs (Intel Xeon).", "r²SCAN+rVV10 single point in VASP, after a rough start in RPBE, 20 runs (107 to 118 atoms): 167 to 1,234 s each on 32 vCPUs (AMD EPYC, Intel Xeon).", "r²SCAN+rVV10 relaxation of a molecule in VASP, with the learned potential PET-MAD choosing the steps, 5 runs (3 to 21 atoms): 92 to 1,974 s each on 8 vCPUs (AMD EPYC, Intel Xeon).", "r²SCAN+rVV10 single point of a molecule in VASP, after a rough start in RPBE, 4 runs (3 to 21 atoms): 86 to 213 s each on 8 vCPUs (AMD EPYC, Intel Xeon).", "r²SCAN+rVV10 relaxation in VASP, with the learned potential PET-MAD choosing the steps, 13 runs (107 to 118 atoms): 202 to 738 s each on 32 vCPUs (AMD EPYC, Intel Xeon).", "search for the step's paths with the learned potential PET-MAD and D3(BJ), 2 runs (110 atoms): 4,932 to 7,702 s each on 16 vCPUs (AMD EPYC).", "searches for saddles and their ends with a learned potential, and not DFT, 6 runs (110 atoms): 15 to 421 s each on one shared H100.", "turning groups about their bonds, with no energies, 2 runs: 4 s each on 4 vCPUs (AMD EPYC).", "r²SCAN+rVV10 search for saddles and their ends in VASP, with the learned potential PET-MAD choosing the steps, 2 runs (110 atoms): 4,792 to 6,281 s each on 32 vCPUs (AMD EPYC, Intel Xeon).", "rev-vdW-DF2 single point of a molecule in VASP, after a rough start in RPBE, 2 runs (3 atoms): 37 to 40 s each on 8 vCPUs (AMD EPYC, Intel Xeon).", "RPBE single point of a molecule in VASP, after a rough start in RPBE, 2 runs (3 atoms): 18 to 30 s each on 8 vCPUs (AMD EPYC, Intel Xeon).", "HSE06-D3(BJ) single point of a molecule in VASP, after a rough start in RPBE, 2 runs (3 atoms): 36 to 41 s each on 8 vCPUs (AMD EPYC).", "rev-vdW-DF2 single point in VASP, after a rough start in RPBE, 7 runs (107 to 110 atoms): 140 to 180 s each on 16 vCPUs (AMD EPYC).", "RPBE single point in VASP, after a rough start in RPBE, 7 runs (107 to 110 atoms): 95 to 271 s each on 16 vCPUs (AMD EPYC).", "HSE06-D3(BJ) single point in VASP, after a rough start in RPBE, 7 runs (107 to 110 atoms): 114 to 307 s each on 32 vCPUs (AMD EPYC, Intel Xeon).", "r²SCAN+rVV10 force constants by finite differences in VASP, 7 runs (107 to 110 atoms): 1,791 to 4,183 s each on 32 vCPUs (AMD EPYC, Intel Xeon).", "r²SCAN+rVV10 force constants by finite differences in VASP, 2 runs (3 atoms): 529 to 729 s each on 8 vCPUs (AMD EPYC)."]}